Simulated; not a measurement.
{"formula": "BiGaTe", "space_group": "Cm", "property": "electric field gradients and quadrupole couplings", "method": {"name": "r²SCAN+rVV10", "program": "dft", "known_error": "In our tests on 74 crystals, 83 quadrupole couplings of various elements lay typically 10% from the measured ones, and within 25% four times in five, though small ones can be far off."}, "notes": ["The gradients are for atoms at rest. Vzz is the tensor's principal value of largest size. A coupling is the size of eQVzz/h, for the isotope's tabulated quadrupole moment Q (Stone, IAEA, INDC(NDS)-0833, 2021, and for Bi arXiv:2503.19488). A site's number counts its element's sites in the structure's order. The gradients are calculated with harder PAW data than usual, which can change the gradients at elements other than Bi by about a tenth.", "Spin–orbit coupling is left out, which can move the gradients at and beside Bi and Te. In our tests it moved some heavy elements' by next to nothing, and Bi's in Bi₂Se₃ by over half.", "The remaining notes are on the crystal's structure and ground state.", "The ground state's two gaps alone don't show whether spin–orbit coupling has inverted the bands.", "Without spin–orbit coupling, the gap in r²SCAN+rVV10 of a compound of Pb, Bi or Po can be far wider than the real one, as it is in PbTe and Bi₂Te₃.", "With spin–orbit coupling a gap in r²SCAN+rVV10 is usually too narrow, unless the bands are inverted, so it needn't be nearer the real one than the gap without."], "caution": "Some of these results are doubtful; see the notes after them.", "values": {"sites": {"Bi1": {"Vzz_1e21_V_per_m2": -21.6, "asymmetry": 0.17, "Vzz_axis": "at 39° to its shortest bond (to Ga)", "isotope": "209Bi", "quadrupole_coupling_size_MHz": 221, "highest_NQR_line_MHz": 36.7}, "Bi2": {"Vzz_1e21_V_per_m2": -26.0, "asymmetry": 0.03, "Vzz_axis": "at 34° to its shortest bond (to Ga)", "isotope": "209Bi", "quadrupole_coupling_size_MHz": 265, "highest_NQR_line_MHz": 44.1}, "Ga1": {"Vzz_1e21_V_per_m2": -5.78, "asymmetry": 0.06, "isotope": "69Ga", "quadrupole_coupling_size_MHz": 23.9, "highest_NQR_line_MHz": 12.0}, "Ga2": {"Vzz_1e21_V_per_m2": -5.77, "asymmetry": 0.03, "isotope": "69Ga", "quadrupole_coupling_size_MHz": 23.8, "highest_NQR_line_MHz": 11.9}, "Te1": {"Vzz_1e21_V_per_m2": -20.0, "asymmetry": 0.05}, "Te2": {"Vzz_1e21_V_per_m2": 9.64, "asymmetry": 0.91}}}, "structure": {"cell": {"a": 16.307, "b": 4.151, "c": 6.856, "beta": 115.49}, "sites": [["Bi", "2a", 0, 0, 0], ["Bi", "2a", 0.4931, 0, 0.678], ["Ga", "2a", 0.1836, 0, 0.2512], ["Ga", "2a", 0.674, 0, 0.7872], ["Te", "2a", 0.2502, 0, 0.6809], ["Te", "2a", 0.7798, 0, 0.2101]], "relaxed_in": "r²SCAN+rVV10", "starting_structure": "a calculated one from the Alexandria database"}, "ground_state": {"method": "r²SCAN+rVV10", "program": "dft", "energy_above_hull_meV_per_atom": 52, "magnetic_order": "none"}, "notes_on_the_results": {"notes": ["By Löwdin's projections, Bi1's p orbital along the axis of Vzz holds 1.15 electrons, and the two across it 0.98 each on average; Bi2's p orbital along the axis of Vzz holds 1.15 electrons, and the two across it 0.97 each on average. These counts move charge from anions to cations, so they compare only between sites with like neighbours, and to about 0.03 electron. In our tests an imbalance of under 0.2 electron followed the gradient poorly.", "Where the asymmetry is near 1, Vzz's sign and axis say little."]}, "run_times": {"this_property": ["r²SCAN+rVV10 single point with electric field gradients (6 atoms, 200 k-points, 800 eV cutoff): 1.8 min on 4 vCPUs (AMD EPYC).", "r²SCAN+rVV10 single point (6 atoms, 200 k-points): 42 s on 4 vCPUs (AMD EPYC).", "Together these used 10 vCPU-minutes."]}}